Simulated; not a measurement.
{"formula": "Ca3Cu2O4Cl2", "space_group": "I4/mmm", "property": "electronic permittivity and Born charges", "method": {"name": "HSE06 perturbation theory, with the ions held, on the structure from r²SCAN, in its magnetic order and averaged over that order's domains", "program": "dft", "known_error": "In our tests of HSE06 on 15 magnetic insulators, beside four in which it gave no value or didn't finish, the electronic permittivity was typically 6% from the measured one, and no crystal's mean error was much over 10%, except in two compounds of Eu, whose values were 20 and 51% too high."}, "notes": ["The indices and the reflectance, at normal incidence, hold well below the gap and above the vibrations, and the polarisability is by Clausius and Mossotti's relation. A single permittivity is a mean over directions, and the single index and the reflectance follow from the mean electronic permittivity. The principal indices are listed lowest first, and the birefringence is their spread.", "Tensors have x along a and y in the plane of a and b, and a Born tensor is that of the atom at its site's listed position, with a row for each direction of the field. An element's sites are numbered in the structure's order.", "The structure's stability wasn't tested in HSE06.", "The remaining notes are on the crystal's structure and ground state.", "r²SCAN can choose the wrong magnetic order, or give one to a crystal that really has none."], "caution": "Some of these results are doubtful; see the notes after them.", "structure": {"cell": {"a": 3.841, "c": 21.506}, "sites": [["Ca", "2a", 0, 0, 0], ["Ca", "4e", 0, 0, 0.1457], ["Cu", "4e", 0, 0, 0.4293], ["O", "8g", 0, 0.5, 0.074], ["Cl", "4e", 0, 0, 0.2997]], "relaxed_in": "r²SCAN", "starting_structure": "a calculated one from the Materials Project"}, "values": {"electronic_permittivity": 4.12, "refractive_index": 2.03, "principal_refractive_indices": [1.887, 2.099, 2.099], "birefringence": 0.212, "reflectance_below_the_gap": 0.116, "electronic_polarisability_Å3_per_formula_unit": 19.3, "electronic_permittivity_tensor": [[4.4, 0, 0], [0, 4.4, 0], [0, 0, 3.56]], "born_charges_e": [{"site": "Ca1", "mean": 2.35, "tensor": [[2.32, 0, 0], [0, 2.32, 0], [0, 0, 2.42]]}, {"site": "Ca2", "mean": 2.49, "tensor": [[2.48, 0, 0], [0, 2.48, 0], [0, 0, 2.5]]}, {"site": "Cu", "mean": 1.91, "tensor": [[2.42, 0, 0], [0, 2.42, 0], [0, 0, 0.89]]}, {"site": "O", "mean": -2.13, "tensor": [[-2.94, 0, 0], [0, -1.88, 0], [0, 0, -1.58]]}, {"site": "Cl", "mean": -1.31, "tensor": [[-1.24, 0, 0], [0, -1.24, 0], [0, 0, -1.45]]}]}, "ground_state": {"method": "r²SCAN", "program": "dft", "energy_above_hull_meV_per_atom": 0, "magnetic_order": "antiferromagnetic"}, "notes_on_the_results": {"notes": ["Where the gap without exact exchange is narrow or closed, as it is here, HSE06's electronic permittivity can be far off.", "The remaining notes are on the crystal's structure and ground state.", "Without a U, the gap in r²SCAN of a compound with moments on an open d shell can be several times too narrow."]}, "run_times": {"this_property": ["HSE06 single point (22 atoms, 32 k-points, spin-polarised): 72 s on 16 vCPUs (AMD EPYC).", "HSE06 DFPT permittivity and Born charges with their ground state (22 atoms, 32 k-points, further k-points of its own for the field's response, spin-polarised): 6.1 min on 32 vCPUs (AMD EPYC).", "Together these used 3.6 vCPU-hours."]}}